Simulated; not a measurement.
{"formula": "Na3La2ScTe6", "space_group": "C2/m", "property": "Bader charges", "method": {"name": "r²SCAN+rVV10, with Bader's analysis of the density", "program": "our DFT code", "known_error": "In our tests on over 100 crystals, our DFT code's and VASP's mean charges of an element differed by 0.01 e in the median, and by about 0.3 e at most, in perchlorates, where our DFT code's match a calculation with all the electrons."}, "notes": ["A Bader charge is not an oxidation state: in a salt it's usually smaller, and in an alloy it also counts how the atoms share the space.", "Our own script averages the atoms' charges, and gives any maximum of the density on a bond between two like atoms of a non-metal or metalloid to those atoms.", "The values leave out spin–orbit coupling.", "The remaining notes are on the crystal's structure and ground state.", "The gap in r²SCAN+rVV10 is typically 20 to 30% too narrow, by our tests.", "With spin–orbit coupling a gap in r²SCAN+rVV10 is usually too narrow, so it needn't be nearer the real one than the gap without."], "structure": {"cell": {"a": 7.778, "b": 13.479, "c": 7.836, "beta": 109.45}, "sites": [["Na", "2a", 0, 0, 0], ["Na", "4g", 0, 0.3278, 0], ["La", "4h", 0, 0.1659, 0.5], ["Sc", "2d", 0, 0.5, 0.5], ["Te", "4i", 0.2691, 0, 0.7372], ["Te", "8j", 0.2351, 0.344, 0.7381]], "relaxed_in": "r²SCAN+rVV10", "starting_structure": "a calculated one from the Alexandria database"}, "values": {"mean_charges_e": {"Na": 0.85, "La": 1.74, "Sc": 1.73, "Te": -1.3}, "mean_basin_volumes_Å3": {"Na": 10.2, "La": 23.3, "Sc": 12.4, "Te": 49.6}}, "ground_state": {"method": "r²SCAN+rVV10", "program": "our DFT code", "energy_above_hull_meV_per_atom": 18, "magnetic_order": "none"}, "run_times": {"this_property": ["Our DFT code, r²SCAN+rVV10 single point with Bader charges (12 atoms, 108 k-points): 18 s on 16 vCPUs (Intel Xeon)."]}}